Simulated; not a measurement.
{"property": "capture of carriers at a defect's level", "host": "monoclinic HfO₂", "formula": "HfO2", "space_group": "P2_1/c", "defect": "Mg on a site of Hf next to Y on a site of Hf", "symbol": "Mg_Hf–Y_Hf", "level": "(-1/-2)", "series": ["Capture at the levels of Mg_Hf–Y_Hf in monoclinic HfO₂", "Capture at the (-1/-2) level of Mg_Hf in monoclinic HfO₂, alone and with a neighbouring defect", "Capture at the (-1/-2) level of Y_Hf in monoclinic HfO₂, alone and with a neighbouring defect"], "method": "Every value is calculated by DFT, and not measured, in our plane-wave PAW DFT code. Each is under its method's name: the screened hybrid HSE06; DD-r²SCAN, which is r²SCAN with a share of 1/ε∞ = 0.22 of unscreened exact exchange; the middle-range hybrid HISS; or plain r²SCAN, whose gap is too narrow. The cell has 144 sites, on r²SCAN's lattice, with one mean-value k-point and smooth cutoffs centred on 510 eV (HSE06 and HISS) and 540 eV (DD-r²SCAN and r²SCAN). Each charge's start came from a search of many sites, shapes and spins in r²SCAN and HSE06, on an earlier build. HSE06 relaxed those starts. To find two states that a downhill path joins, one charge's structure is then given the other charge and relaxed. Each method relaxed both states at those spins, and followed each along the line through the minima, with closed shells kept unpolarised. Lower electronic states were searched for at both minima's structures, and not at the other points. The points take a looser SCF tolerance than the default, which moved a test's energy by under 0.2 meV. Where the carrier leaves its orbital on the defect, the difference of the two curves is extended as a straight line. Levels have Kumagai and Oba's correction (Phys. Rev. B 89, 195205), and count from that method's own band edges. The ions beyond the cell are added, as a second vibration that a point charge displaces, to the relaxation energies, Huang–Rhys factors, light, barriers and cross-sections. Cross-sections follow Alkauskas, Yan and Van de Walle (Phys. Rev. B 90, 075202), on each method's anharmonic curves. All take HSE06's electron–phonon coupling with the bands within 26 meV of the edge, uncorrected for the cell's charge, and a point charge's Sommerfeld factor at HSE06's harmonic mean mass. That analysis is by our own code. There is no spin–orbit coupling, dispersion term, vibrational entropy or narrowing of the gap by vibrations.", "lab_check": {"result": "This kind missed most of the marks that were set before it was compared with measurements. Only its levels passed. The figures are HSE06's, mostly for Si, Ge and GaN, and no gate oxide or silicon nitride was checked.", "levels": "Passed in HSE06 and DD-r²SCAN, and missed in the other two. 55 of 57 were found, and missed by 0.13 eV on average (10% of the gap), and by up to 0.67. DD-r²SCAN's missed by 0.13, HISS's by 0.18 and r²SCAN's by 0.28. Differences within a host missed by 0.14 eV, which is 90% of their mean size, though those over 0.2 eV had the right sign in 93% of pairs. The only three in oxides (Ga₂O₃ and ZnO) were all about 0.4 eV too shallow (34 to 71% of their depth). HSE06's gaps of GaN and AlN are 8% too narrow, and the other hybrids' 5 to 16% too wide. Oxides' gaps may be further off.", "relaxation_energies": "Missed. 20 were too large by 0.17 eV on average (53% of the measured mean), as an offset and not a factor, and the other hybrids' were larger still. In GaN about 0.07 eV of that comes from how the measured ones are defined. Changes within a host were good to 28%, and those over 0.1 eV had the right sign in 96% of pairs. Ten phonon energies were 37% too low, largely as they leave out the ions beyond the cell.", "light": "Missed. All 16 energies were too low, by 0.45 eV on average (17%; DD-r²SCAN's missed by 12% and HISS's by 11%) and by up to 1.3 in ZnO, though changes over 0.2 eV within a host all had the right sign. Ten widths in GaN were within 11% on average, but their order was unreliable.", "cross_sections": "Missed badly. 30 of 44 got a value. The 16 that release under three times their relaxation energy were off by a median factor of 10, and by up to 10⁵. The other 14 were off by a median factor of about 6,000, and by up to 10¹⁰ or more, nearly all too low, as were all 7 at attractive centres.", "barriers": "Missed. The cross-sections' own had a value for only 11, which missed by 0.02 eV on average, or as much as their size. Of the 16 classical barriers on the curves, 8 were under 0.1 eV, and the rest were 0.12 to 2.3 eV. So a high barrier or a small cross-section here doesn't show that the real capture is slow."}, "known_error": "A random sample, of 69 levels of 25 defects, was repeated in HSE06 in a cell about twice as large, at one k-point. In gaps over 2 eV the levels moved by 0.3% of the gap on average, the relaxation energies by 1.5% of their mean and the barriers by 5% of theirs. In narrower gaps those were 1.3%, 7% and 27%, the last mostly in a few cases. Cross-sections typically moved under twofold, but at worst by over 10⁵ (in Ge). By the later, fuller set of those repeats, about one in nine distances between the minima, and one in seven Huang–Rhys factors, moved by 10% or more. Searching 26 crossings in all coordinates changed their barriers by about 20% of their mean, and lowered 5 by over 0.1 eV. In a small cell, VASP's HSE06 repeated 172 sums of the two relaxation energies to 0.3% of their mean in the wider gaps, and to 0.5% in the narrower. In one more it ended in another electronic state, and was 55% higher. A barrier that rests on an extended curve is rough. Searching 61 defects again, with three times the random moves, found a lower state at 7 of their 183 stable charges (4%).", "definitions": "Q is the mass-weighted distance along the straight line from the higher charge's minimum (x = 0) to the lower's (x = 1). A charge's relaxation energy is its energy at the other's structure above its own minimum. Its phonon energy is from the cell's curvature along Q about that minimum, and its Huang–Rhys factor counts the phonons in its relaxation. A barrier on the curves is the least classical energy at which the two states meet, with the carrier at its band's edge. Tunnelling or a crossing off the line can make a real activation energy far lower, and a repulsive centre's field adds to it. Marcus's is (released − λ)²/4λ, for the mean relaxation energy λ, where the two are within twofold. A capture is inverted if it releases more than the final charge's relaxation energy. Light's energies are vertical ones, between the level and that band's edge. They're given where they lie in the gap and both charges keep the carrier on the defect, and don't show that it glows. A width is at half height, for a Gaussian. It takes one vibration along the line for all those in the cell, and so is narrower than they would give wherever soft and stiff ones both take part. A cross-section is for direct capture by many phonons alone, into one final structure, and is the coefficient over √(3kT/m), with the density-of-states mass. It leaves out capture through excited or hydrogen-like states, other vibrations, Auger capture and light, so a real one can be far larger. The carrier is taken to be in its band, though many oxides trap holes by themselves. A host's atom between the sites, with an empty site beside it, has sometimes just swung aside by about 1 Å, with its bonds whole. A small v is a vacancy.", "notes_with_values_in_HSE06_unless_they_name_another_method": ["In this host HSE06 traps a hole with no defect, about 0.11 eV from its band's edge. So a defect binds one only by as much as its level is deeper than that.", "Some of these results are doubtful; see the notes after them."], "band_gap_eV": {"HSE06": 5.72, "DD-r²SCAN": 6.58, "HISS": 6.58, "r²SCAN": 4.59}, "level_above_valence_band_eV": {"HSE06": 1.98, "DD-r²SCAN": 2.14, "HISS": 2.45, "r²SCAN": 0.96}, "distance_between_the_minima_u½Å": {"HSE06": 5.53, "DD-r²SCAN": 5.51, "HISS": 5.49, "r²SCAN": 5.59}, "longest_move_of_an_atom_Å": {"HSE06": 0.75, "DD-r²SCAN": 0.75, "HISS": 0.74, "r²SCAN": 0.79}, "part_of_each_relaxation_energy_from_ions_beyond_the_cell_eV": 0.28, "states": [{"charge": -1, "net_spin_μB": 0, "structure_in_HSE06": "One Mg lies on a 7-fold site of Hf, with 7 O at 2.03 to 2.29 Å. One Y lies on a 7-fold site of Hf, with 7 O at 2.16 to 2.88 Å. Those two atoms are 3.58 Å apart. Of the host's other atoms, these have drawn together: O–O from 2.79 to 1.46 Å.", "relaxation_energy_eV": {"HSE06": 2.77, "DD-r²SCAN": 2.93, "HISS": 3.66, "r²SCAN": 1.4}, "phonon_energy_meV": {"HSE06": 83, "DD-r²SCAN": 82, "HISS": 90, "r²SCAN": 73}, "Huang_Rhys_factor": {"HSE06": 33.0, "DD-r²SCAN": 36.0, "HISS": 41.0, "r²SCAN": 19.0}}, {"charge": -2, "net_spin_μB": 1, "structure_in_HSE06": "One Mg lies on a 7-fold site of Hf, with 7 O at 2.03 to 2.45 Å. One Y lies on a 7-fold site of Hf, with 7 O at 2.16 to 2.35 Å. Those two atoms are 3.63 Å apart.", "relaxation_energy_eV": {"HSE06": 4.02, "DD-r²SCAN": 4.32, "HISS": 4.51, "r²SCAN": 3.81}, "phonon_energy_meV": {"HSE06": 30, "DD-r²SCAN": 31, "HISS": 33, "r²SCAN": 29}, "Huang_Rhys_factor": {"HSE06": 130.0, "DD-r²SCAN": 130.0, "HISS": 130.0, "r²SCAN": 130.0}}], "electron_capture": {"reaction": "Mg_Hf–Y_Hf(-1) + e⁻ → Mg_Hf–Y_Hf(-2)", "centre": "repulsive", "energy_released_eV": {"HSE06": 3.74, "DD-r²SCAN": 4.44, "HISS": 4.12, "r²SCAN": 3.63}, "barrier_rests_on_an_extended_curve_in": "HSE06, DD-r²SCAN and HISS", "barrier_on_the_curves_eV": {"HSE06": 0.02, "DD-r²SCAN": 0.0, "HISS": 0.03, "r²SCAN": 0.0}, "Marcus's_barrier_eV": {"HSE06": 0.01, "DD-r²SCAN": 0.05, "HISS": 0.0}, "emitted_light_eV": {"DD-r²SCAN": 0.12}, "no_cross_section": "No usable electron–phonon coupling was obtained."}, "hole_capture": {"reaction": "Mg_Hf–Y_Hf(-2) + h⁺ → Mg_Hf–Y_Hf(-1)", "centre": "attractive", "energy_released_eV": {"HSE06": 1.98, "DD-r²SCAN": 2.14, "HISS": 2.45, "r²SCAN": 0.96}, "barrier_rests_on_an_extended_curve_in": "r²SCAN", "Marcus's_barrier_eV": {"HSE06": 0.15, "DD-r²SCAN": 0.15, "HISS": 0.16}, "absorbed_light_that_frees_the_carrier_eV": {"DD-r²SCAN": 6.46}, "doubts_on_the_cross_section": "The coupling was taken at a minimum beyond the stretch over which the curves follow one orbital, so it may be another orbital's. An attractive centre often captures much faster through its hydrogen-like states.", "direct_multiphonon_cross_section_at_300_K_cm²": {"HSE06": 1.5e-17, "DD-r²SCAN": 1.5e-17, "HISS": 2.4e-19, "r²SCAN": 4.2e-18}, "its_range_among_the_hybrids_in_decades": 1.8, "in_HSE06": {"coupling_eV_per_u½Å": 0.037, "coupling_taken_at": "Mg_Hf–Y_Hf(-1)", "Sommerfeld_factor_at_300_K": 30.0, "coefficient_at_300_K_cm³_per_s": 1e-10, "cross_section_cm²": {"150 K": 1.6e-21, "450 K": 4.6e-16}, "its_activation_energy_near_300_K_eV": 0.26}}, "agreement_between_methods": {"the_level_lies": {"in the gap's lower half": "HSE06, DD-r²SCAN, HISS and r²SCAN"}, "the_lower_barrier_on_the_curves_is": {"the electron's": "HSE06, DD-r²SCAN, HISS and r²SCAN"}, "the_electron's_capture_is": {"not inverted": "HSE06, HISS and r²SCAN", "inverted": "DD-r²SCAN"}, "the_hole's_capture_is": {"not inverted": "HSE06, DD-r²SCAN, HISS and r²SCAN"}, "range_of_λ_among_the_hybrids_as_percent_of_its_mean": 19}, "atoms_in_HSE06": {"orbital_that_takes_the_carrier": "By Löwdin's projections at x = 0.43 and one k-point, which can make like atoms differ, it has 46% on O3 (mostly p) and 35% on O9 (mostly p), and 2% on the half of the atoms that is furthest from the defect.", "bonds_and_near_distances_that_change_most_Å_from_-1_to_-2": ["O9–O3 1.460 → 2.718", "O3–Y1 2.883 → 2.347", "Hf3–O9 2.218 → 1.982", "Hf1–O9 2.220 → 1.994", "O8–Mg1 2.266 → 2.448", "O1–Mg1 2.034 → 2.172"], "columns": "atom | place at x = 0, in Å from the defect's middle | move to x = 1, in Å | moments at x = 0 and 1, in μB | Bader charges likewise", "nearest_atoms": ["Mg1 | -0.23 -1.21 1.30 | 0.07 0.08 0.15 | 0.00 0.01 | 1.77 1.77", "Y1 | 0.23 1.21 -1.30 | 0.04 -0.01 0.01 | 0.00 0.01 | 2.25 2.25", "O1 | -0.82 -2.54 -0.12 | 0.01 0.04 0.02 | 0.00 0.00 | -1.44 -1.43", "O2 | 1.58 -2.14 1.67 | 0.05 0.08 -0.06 | 0.00 0.04 | -1.39 -1.38", "O3 | 1.01 0.46 1.37 | 0.11 -0.02 -0.61 | 0.00 0.82 | -0.78 -0.85", "O4 | -1.26 -2.57 2.56 | 0.00 -0.02 0.01 | 0.00 0.00 | -1.44 -1.43", "O5 | 1.48 -0.43 -1.97 | 0.02 -0.01 -0.03 | 0.00 0.02 | -1.38 -1.36", "O6 | 2.08 2.22 -0.83 | 0.04 0.07 -0.08 | 0.00 0.00 | -1.38 -1.37", "O7 | -0.43 2.71 -2.75 | 0.01 0.01 -0.01 | 0.00 0.00 | -1.41 -1.42", "O8 | -1.33 0.02 -0.25 | -0.07 0.04 -0.04 | 0.00 0.00 | -1.45 -1.42", "O9 | 0.91 0.09 2.78 | -0.31 -0.43 0.53 | 0.00 0.01 | -0.79 -1.37", "O10 | -1.71 0.14 2.43 | -0.06 0.00 -0.04 | 0.00 0.00 | -1.43 -1.44", "O11 | -0.85 2.78 -0.03 | 0.00 -0.01 -0.01 | 0.00 0.01 | -1.41 -1.41", "O12 | -0.88 0.09 -2.98 | 0.01 0.00 -0.01 | 0.00 0.00 | -1.41 -1.41", "Hf1 | 2.37 -1.45 3.43 | -0.10 0.04 0.05 | 0.00 0.00 | 2.75 2.76", "Hf2 | 2.84 1.64 1.00 | 0.03 0.01 -0.08 | 0.00 0.01 | 2.75 2.74", "Hf3 | -0.62 1.22 3.92 | 0.05 -0.09 0.01 | 0.00 0.00 | 2.77 2.75", "O13 | 1.59 3.14 1.64 | -0.05 -0.11 0.00 | 0.00 0.04 | -1.36 -1.35", "O14 | 0.27 0.34 5.62 | -0.12 0.20 0.26 | 0.00 0.00 | -1.38 -1.36"]}, "curves_in_HSE06": {"columns": "x | Q in u½Å | the cell's energy in eV above its own minimum, of Mg_Hf–Y_Hf(-1) | of Mg_Hf–Y_Hf(-2). Brackets mark a point that the curve leaves out, as one charge's electrons are changing their state there or before it, and a dash one that wasn't obtained.", "points": ["-0.26 | -1.45 | 2.663 | –", "-0.21 | -1.14 | 1.449 | –", "-0.15 | -0.81 | 0.628 | –", "-0.10 | -0.57 | 0.275 | (4.380)", "0.00 | 0.00 | 0.000 | (3.739)", "0.14 | 0.79 | 0.319 | 2.297", "0.29 | 1.58 | 0.963 | 1.236", "0.43 | 2.37 | 1.637 | 0.648", "0.57 | 3.16 | 2.141 | 0.352", "0.71 | 3.95 | 2.354 | 0.207", "0.86 | 4.74 | 2.432 | 0.075", "1.00 | 5.53 | 2.489 | 0.000", "1.20 | 6.66 | (2.682) | 0.159", "1.40 | 7.73 | (3.087) | 0.596", "1.61 | 8.91 | (3.840) | 1.407", "1.83 | 10.11 | (4.988) | 2.619"]}, "host_crystal": {"primitive_cell_Å": ["5.1136 0.0000 -0.0068", "0.0000 5.1816 0.0000", "-0.8647 0.0000 5.2237"], "supercell_matrix": [[-1, 2, -1], [1, 2, 1], [2, -1, -1]], "nearest_image_Å": 12.4, "means_over_directions_in_r²SCAN": {"optical_permittivity": 4.55, "static_permittivity": 17.6, "mean_longitudinal_optical_phonon_meV": 83}, "masses_of_one_band_and_valley_in_HSE06": {"electron": {"density_of_states": 1.6, "harmonic_mean": 1.3}, "hole": {"density_of_states": 3.1, "harmonic_mean": 2.7}}}, "notes_on_the_results": {"notes_with_values_in_HSE06_unless_they_name_another_method": ["At the other charge's structure Mg_Hf–Y_Hf(-1) has a lower electronic state than the one whose values are given: by 0.82 eV in HSE06 (net spin 0 μB), 1.07 eV in DD-r²SCAN (net spin 0 μB), 1.24 eV in HISS (net spin 0 μB) and 0.38 eV in r²SCAN (net spin 0 μB).", "Mg_Hf–Y_Hf(-2) is never the lowest charge (a negative U), by at least 0.35 eV: -1 and -3 are equal at 1.63 eV from the valence band's edge.", "In the search for starts this pair at -2 lay above its separated parts at every Fermi level, so there it isn't bound, and would last only while they can't move.", "In HSE06, DD-r²SCAN and HISS the carrier changes its orbital on the defect between the minima. The curves keep to one orbital, so barriers beyond that change are less sure.", "In HSE06, DD-r²SCAN and HISS an atom moves by over 0.6 Å, so one straight vibration describes the change only roughly.", "In r²SCAN the relaxation energy of Mg_Hf–Y_Hf(-1) is from a calculated point that the curves leave out, where the carrier has partly spread. The extended curve passes above it, at 1.93 eV, since the spreading lowers that point and the extension can overshoot, so the hole's barrier is rough.", "In r²SCAN a curve has a hump between the minima, so the straight line is a poor path, and its barriers, phonon energies and cross-sections may be far off."]}, "run_times": ["HSE06 relaxation and search for lower electronic states in our DFT code, 3 runs (144 atoms): 30 to 84 s each on one H100.", "HSE06 in our DFT code: both charges' relaxations, the points of both curves, and the searches for lower electronic states (144 atoms): 358 s on one H100.", "HSE06 relaxation of the perfect supercell, and band edges in the primitive cell, in our DFT code (144 atoms): 19 s on one H200.", "HSE06 electron–phonon couplings with the band edges in our DFT code (144 atoms): 75 s on one H100.", "DD-r²SCAN in our DFT code: both charges' relaxations, the points of both curves, and the searches for lower electronic states (144 atoms): 412 s on one H100.", "DD-r²SCAN relaxation of the perfect supercell, and band edges in the primitive cell, in our DFT code (144 atoms): 17 s on one H200.", "HISS in our DFT code: both charges' relaxations, the points of both curves, and the searches for lower electronic states (144 atoms): 433 s on one H100.", "HISS relaxation of the perfect supercell, and band edges in the primitive cell, in our DFT code (144 atoms): 49 s on one H200.", "r²SCAN in our DFT code: both charges' relaxations, the points of both curves, and the searches for lower electronic states (144 atoms): 1,920 s on 32 vCPUs (AMD EPYC 9755).", "r²SCAN relaxation of the perfect supercell, and band edges in the primitive cell, in our DFT code (144 atoms): 20 s on 32 vCPUs (AMD EPYC)."]}